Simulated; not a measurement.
{"formula": "Y2Ag2Se3S", "space_group": "Cm", "property": "large polarons", "method": {"name": "r²SCAN, by Fröhlich's model and Feynman's solution of it, from the band masses, the Born charges and the vibrations at Γ", "program": "dft", "known_error": "In our tests on six simple semiconductors and halides, the electrons' coupling lay within 20% of the value that follows from measurements in five (listed by Devreese, arXiv:cond-mat/0004497) and was half of it in CuCl (whose measured phonon we took from memory), and holes, edges of d or f bands and compounds of Pb, Bi or Po weren't tested."}, "notes": ["Spin–orbit coupling is left out. Where an edge is made of the levels of Se, other than s levels, it can change that carrier's mass severalfold, and the other values change with the mass.", "Masses are in electron masses, at the polar phonons' energy from each band edge, and α is the Fröhlich coupling. The model leaves out short-range forces, which can trap a carrier whatever its α.", "The remaining notes are on the crystal's structure and ground state.", "r²SCAN puts Cu's and Ag's filled d levels too high, so such a compound's gap is typically 0.6 to 1.1 eV too narrow, and can close."], "caution": "Some of these results are doubtful; see the notes after them.", "structure": {"cell": {"a": 9.388, "b": 9.634, "c": 4.229, "beta": 90.67}, "sites": [["Ag", "4b", 0, 0.249, 0], ["Y", "2a", 0.2373, 0, 0.7561], ["Y", "2a", 0.7524, 0, 0.2], ["Se", "2a", 0.4467, 0, 0.2575], ["Se", "4b", 0.248, 0.2977, 0.7051], ["S", "2a", 0.0462, 0, 0.2429]], "relaxed_in": "r²SCAN", "starting_structure": "a calculated one from the Open Quantum Materials Database"}, "values": {"electron_frohlich_coupling": 1.01, "electron_polaron_binding_meV": 30, "electron_polaron_mass_m_e": 0.48, "hole_frohlich_coupling": 1.19, "hole_polaron_binding_meV": 35, "hole_polaron_mass_m_e": 0.7, "mean_longitudinal_polar_phonon_meV": 29}, "ground_state": {"method": "r²SCAN", "program": "dft", "energy_above_hull_meV_per_atom": 11, "magnetic_order": "none"}, "notes_on_the_results": {"notes": ["ε∞ is 7.64 and ε₀ is 17.2, and 1/ε∞ − 1/ε₀, as a mean over directions, is 0.0726. The longitudinal polar modes that screen most lie between 23 and 36 meV.", "Electrons, at Γ: the conductivity mass is 0.40, and α uses ⟨√m⟩² = 0.41. Summed over the polar modes, α is 1.01, and with a mean phonon of 29 meV the length √(ħ/2mω) is 18.0 Å. The polaron is bound by 29.7 meV, and its mass is 0.48.", "Holes, at Γ: the conductivity mass is 0.56, and α uses ⟨√m⟩² = 0.56. Summed over the polar modes, α is 1.19, and with a mean phonon of 29 meV the length √(ħ/2mω) is 15.3 Å. The polaron is bound by 35.0 meV, and its mass is 0.70.", "With so narrow a calculated gap, ε∞ and a light band's mass can be far off, and the polarons' values with them."]}, "run_times": {"this_property": ["r²SCAN DFPT Γ-point phonons, permittivity and Born charges with their ground state (8 atoms, 135 k-points, further k-points of its own for the field's response): 48 s on 16 vCPUs (AMD EPYC).", "r²SCAN single point with band energies (8 atoms, 48 k-points, bands at 105 k-points): 60 s on 4 vCPUs (Intel Xeon).", "Together these used 17 vCPU-minutes."]}}